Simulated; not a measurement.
{"formula": "Y4InSnO", "space_group": "Cmcm", "property": "electric field gradients and quadrupole couplings", "method": {"name": "r²SCAN", "program": "dft", "known_error": "In our tests on 74 crystals, none a known magnet or with a U, 83 quadrupole couplings lay typically 10% from the measured ones, but small ones can be far off, and in four salts with nearly degenerate d orbitals Fe's Mössbauer splittings were mostly 1.6 to 3 times too large."}, "notes": ["The gradients are for atoms at rest. Vzz is the tensor's principal value of largest size. A coupling is the size of eQVzz/h, for the isotope's tabulated quadrupole moment Q (Stone, IAEA, INDC(NDS)-0833, 2021). A site's number counts its element's sites in the structure's order.", "Spin–orbit coupling is left out, which can move the gradients at and beside In and Sn. In our tests it moved some heavy elements' by next to nothing, and Bi's in Bi₂Se₃ by over half.", "The gradients are those of the magnetic state, whose order, uneven filling of the orbitals or slight distortion can give a site a gradient or an asymmetry that the structure's symmetry forbids. Where it makes a site's atoms differ, the largest is given. An NQR line leaves out the hyperfine field of that order, which would split it."], "caution": "Some of these results are doubtful; see the notes after them.", "structure": {"cell": {"a": 6.465, "b": 16.845, "c": 6.459}, "sites": [["Y", "4c", 0, 0.0705, 0.25], ["Y", "4c", 0, 0.4182, 0.25], ["Y", "8d", 0.25, 0.25, 0], ["In", "4c", 0, 0.8862, 0.25], ["Sn", "4c", 0, 0.611, 0.25], ["O", "4c", 0, 0.2696, 0.25]], "relaxed_in": "r²SCAN", "starting_structure": "a calculated one from the Alexandria database"}, "values": {"sites": {"Y1": {"Vzz_1e21_V_per_m2": -1.46, "asymmetry": 0.12}, "Y2": {"Vzz_1e21_V_per_m2": 1.8, "asymmetry": 0.55}, "Y3": {"Vzz_1e21_V_per_m2": -6.67, "asymmetry": 0.73}, "In": {"Vzz_1e21_V_per_m2": -4.55, "asymmetry": 0.63, "Vzz_axis": "along b (towards a neighbouring Y)", "isotope": "115In", "quadrupole_coupling_size_MHz": 84.8, "highest_NQR_line_MHz": 13.7}, "Sn": {"Vzz_1e21_V_per_m2": 3.79, "asymmetry": 0.59}, "O": {"Vzz_1e21_V_per_m2": 2.75, "asymmetry": 0.01, "isotope": "17O", "quadrupole_coupling_size_MHz": 1.7, "highest_NQR_line_MHz": 0.511}}}, "ground_state": {"method": "r²SCAN", "program": "dft", "energy_above_hull_meV_per_atom": 76, "magnetic_order": "ferromagnetic"}, "notes_on_the_results": {"notes": ["By Löwdin's projections, In's p orbital along the axis of Vzz holds 1.00 electrons, and the two across it 0.94 each on average. These counts move charge from anions to cations, so they compare only between sites with like neighbours, and to about 0.03 electron. In our tests an imbalance of under 0.2 electron followed the gradient poorly.", "At Y1, Y2, Y3, Sn and O, a coarser mesh of k-points may change the gradient by up to a quarter, or by 0.04 × 10²¹ V/m² where it is small.", "The remaining notes are on the crystal's structure and ground state.", "DFT often gives a metal weak moments that the real one lacks, so this one's may not be real."]}, "run_times": {"this_property": ["r²SCAN single point with electric field gradients, 2 runs (14 atoms, spin-polarised): 74 s (256 k-points) and 3.7 min (576 k-points) on 16 vCPUs (Intel Xeon).", "r²SCAN single point (14 atoms, 256 k-points, spin-polarised): 34 s on 16 vCPUs (AMD EPYC).", "Together these used 88 vCPU-minutes."]}}